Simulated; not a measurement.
{"formula": "Pt3Cu4Zn", "space_group": "Immm", "property": "relaxed structure and formation energy", "method": {"name": "r²SCAN", "program": "our DFT code", "known_error": "On alloys and other crystals with few anions or none in our tests, it missed measured formation enthalpies by 0.05 eV per atom and volumes by 1.5% on average. Its competing phases and elements may have used any of our builds. Put on one zero, their energies agreed within 0.13 meV per atom in nine of ten, but about one magnetic run in fifty ended in another state."}, "notes": ["A learned potential took the relaxation's first steps, and DFT finished it. No distortion of lower symmetry was looked for, except any that an order of spins or orbitals brings, so the crystal may be unstable against one.", "The values with spin–orbit coupling rest on a further run, with no atom moved. All the others leave it out. In our tests on six compounds, our DFT code and VASP differed by 0.01 eV per atom on average in the coupling's effect on the formation energy.", "The hull is built from a list of measured and predicted phases of these elements, in the same method. Most of those were relaxed by a learned potential and then loosely by DFT, which in a few left the potential's cell as it was.", "In our tests the cohesive energies of 22 transition metals missed by 0.4 eV per atom on average, and a compound carries its elements' errors in proportion.", "The states at the Fermi level are averaged over about 0.1 eV.", "A label such as Pt1 counts that element's sites, in the structure's order.", "The formation energy is relative to fcc Pt, fcc Cu and hcp Zn.", "Our list of phases has no other structure of this formula, so none was compared."], "structure": {"cell": {"a": 3.673, "b": 3.872, "c": 14.854}, "sites": [["Pt", "2a", 0, 0, 0], ["Pt", "4j", 0.5, 0, 0.3689], ["Cu", "4i", 0, 0, 0.249], ["Cu", "4j", 0.5, 0, 0.1322], ["Zn", "2c", 0.5, 0.5, 0]], "relaxed_in": "r²SCAN", "before_relaxation": {"source": "a calculated one from the Alexandria database", "space_group": "Immm", "cell": {"a": 3.713, "b": 3.895, "c": 15.111}, "sites": [["Pt", "2a", 0, 0, 0], ["Pt", "4j", 0.5, 0, 0.3693], ["Cu", "4i", 0, 0, 0.2492], ["Cu", "4j", 0.5, 0, 0.1316], ["Zn", "2c", 0.5, 0.5, 0]]}}, "values": {"formation_energy_eV_per_atom": -0.261, "energy_above_hull_meV_per_atom": 25, "cohesive_energy_eV_per_atom": 4.52, "band_gap_eV": 0.0, "states_at_fermi_level_per_eV_per_atom": 0.33, "unenhanced_sommerfeld_coefficient_mJ_per_K2_per_mol_of_atoms": 0.77, "density_g_per_cm3": 14.23, "volume_Å3_per_atom": 13.2, "magnetic_order": "none", "formation_energy_with_spin_orbit_eV_per_atom": -0.244, "band_gap_with_spin_orbit_eV": 0.0, "states_at_fermi_level_with_spin_orbit_per_eV_per_atom": 0.31, "dimensions_of_bonding": 3, "is_polar": false, "nearest_neighbours_Å": {"Cu–Cu": 2.53, "Pt–Cu": 2.56, "Pt–Zn": 2.67}, "neighbours": {"Pt1": "4 Zn at 2.67 Å, 4 Cu at 2.69 Å and 4 Pt at 2.75 Å [cuboctahedron]", "Pt2": "8 Cu (2 at 2.56, 2 at 2.61 and 4 at 2.67 Å), 2 Zn at 2.68 Å and 2 Pt at 2.75 Å [cuboctahedron]", "Cu1": "8 Cu (2 at 2.53, 2 at 2.62 and 4 at 2.67 Å) and 4 Pt (2 at 2.56 and 2 at 2.61 Å) [cuboctahedron]", "Cu2": "4 Cu (2 at 2.53 and 2 at 2.62 Å), 6 Pt (4 at 2.67 and 2 at 2.69 Å) and 2 Zn at 2.76 Å [cuboctahedron]", "Zn": "8 Pt (4 at 2.67 and 4 at 2.68 Å) and 4 Cu at 2.76 Å [cuboctahedron]"}, "shortest_distances_of_other_pairs_Å": {"Zn–Zn": 3.67}, "lowest_mixture_of_other_formulas": [{"formula": "PtCu3", "space_group": "Pm-3m", "share_of_atoms": 0.5, "formation_energy_eV_per_atom": -0.158, "structure_is_from": "the Materials Project"}, {"formula": "Pt4CuZn3", "space_group": "I4/mmm", "share_of_atoms": 0.333, "formation_energy_eV_per_atom": -0.532, "structure_is_from": "Alexandria"}, {"formula": "PtCu", "space_group": "R-3m", "share_of_atoms": 0.167, "formation_energy_eV_per_atom": -0.184, "structure_is_from": "the Materials Project"}], "energy_above_that_mixture_meV_per_atom": 25}, "notes_on_the_results": {"notes": ["The relaxed crystal is itself among the listed phases, one from Alexandria.", "No lower state came from starting with parallel spins."]}, "run_times": {"relaxation_and_ground_state": ["The learned potential PET-MAD, first guess at the structure, which DFT may not use (8 atoms): 10 s on 4 vCPUs (AMD EPYC).", "Our DFT code, r²SCAN single point, 5 runs (8 atoms): from 10 s (320 k-points, light settings) to 28 s (972 k-points) on 4 vCPUs (AMD EPYC), summing to 86 s.", "Our DFT code, r²SCAN relaxation, 2 runs (8 atoms): 9 s (384 k-points, 7 steps) and 15 s (972 k-points, 5 steps) on 16 vCPUs (AMD EPYC).", "Our DFT code, r²SCAN single point with band energies (8 atoms, 480 k-points, bands at 327 k-points): 11 s on 16 vCPUs (AMD EPYC).", "Our DFT code, r²SCAN single point with density of states (8 atoms, 243 k-points, 1,944-point k-mesh for the density of states): 10 s on 16 vCPUs (AMD EPYC).", "Our DFT code, r²SCAN+SOC single point with density of states (8 atoms, 243 k-points, 1,944-point k-mesh for the density of states): 34 s on 16 vCPUs (AMD EPYC).", "Together these used 27 vCPU-minutes."]}}